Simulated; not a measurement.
{"formula": "CsK3Cd2Pb2", "space_group": "Pm", "property": "band gap", "method": {"name": "HSE06, without phonons or spin–orbit coupling, but for the values that name the coupling", "program": "dft", "known_error": "In our tests on 27 semiconductors to which it gave under 1 eV, HSE06 missed the measured gap by 0.2 eV on average."}, "notes": ["The change that spin–orbit coupling makes to the gap is from HSE06 made self-consistent with it.", "Coordinates of k are in the reciprocal axes of the conventional cell."], "structure": {"cell": {"a": 6.97, "b": 6.638, "c": 7.392, "beta": 104.98}, "sites": [["Cs", "1a", 0, 0, 0], ["K", "1a", 0.3483, 0, 0.6634], ["K", "1b", 0.0765, 0.5, 0.358], ["K", "1b", 0.7209, 0.5, 0.6897], ["Cd", "2c", 0.5445, 0.2509, 0.1781], ["Pb", "1a", 0.7863, 0, 0.4598], ["Pb", "1b", 0.2855, 0.5, 0.9077]], "relaxed_in": "r²SCAN", "starting_structure": "a calculated one from the Open Quantum Materials Database"}, "values": {"band_gap_eV": 0.3, "gap_type": "indirect", "valence_top_at": "zone-boundary point k = (0.5, 0, −0.5)", "conduction_bottom_at": "Γ", "least_direct_gap_eV": 0.59, "least_direct_gap_at": "Γ", "band_gap_with_spin_orbit_eV": 0.26, "least_direct_gap_with_spin_orbit_eV": 0.54}, "ground_state": {"method": "r²SCAN", "program": "dft", "energy_above_hull_meV_per_atom": 12, "band_gap_eV": 0.23, "band_gap_with_spin_orbit_eV": 0.2, "magnetic_order": "none"}, "notes_on_the_results": {"notes": ["The coupling changes the ground state's gap by at most a third, and on average narrows its direct gaps by under a third of the least one, so the bands are taken not to be inverted by it."]}, "run_times": {"this_property": ["HSE06 single point with band energies, 6 runs (8 atoms): from 16 s (30 k-points, bands at 5 k-points) to 39 s (40 k-points, bands at 5 k-points) on 16 vCPUs (Intel Xeon), summing to 2.6 min.", "HSE06+SOC single point with band energies, 3 runs (8 atoms, 30 k-points): from 2.2 min (bands at 3 k-points) to 3.0 min (bands at 10 k-points) on 32 vCPUs (Intel Xeon), summing to 7.8 min.", "Together these used 4.8 vCPU-hours."]}}